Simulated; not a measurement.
{"formula": "NbS3", "space_group": "P2_1/m", "property": "vacancy", "of": {"defect": "Nb vacancy", "site": ["Nb", "2e", 0.3384, 0.25, 0.0404], "charge": 0}, "method": {"name": "r²SCAN+rVV10 supercell, relaxed in a fixed cell", "program": "dft", "known_error": "In 25 pure metals the vacancy's energy was 0.3 eV from the measured one on average and up to 1.1 eV off; no alloy or metallic compound was checked, and of magnetic compounds only two oxides, whose O vacancies were 0.3 and 0.9 eV too high."}, "notes": ["It is in a supercell of 72 atoms that repeats every 9.6 Å.", "In the compound the chemical potential of Nb is at most its element's, and wherever it is lower, the vacancy costs less by as much.", "An element's sites are numbered in the order in which the structure lists them."], "structure": {"cell": {"a": 9.588, "b": 3.356, "c": 14.762, "beta": 107.65}, "sites": [["Nb", "2e", 0.024, 0.25, 0.3814], ["Nb", "2e", 0.3384, 0.25, 0.0404], ["Nb", "2e", 0.3949, 0.25, 0.7036], ["S", "2e", 0.1275, 0.25, 0.5645], ["S", "2e", 0.4038, 0.25, 0.2235], ["S", "2e", 0.461, 0.25, 0.9053], ["S", "2e", 0.5835, 0.25, 0.4143], ["S", "2e", 0.7713, 0.25, 0.2527], ["S", "2e", 0.7721, 0.25, 0.6016], ["S", "2e", 0.8272, 0.25, 0.0691], ["S", "2e", 0.8404, 0.25, 0.9321], ["S", "2e", 0.9322, 0.25, 0.7342]], "relaxed_in": "r²SCAN+rVV10", "starting_structure": "a calculated one from the Materials Project"}, "values": {"formation_energy_with_its_atom_put_in_its_element_eV": 4.87, "the_same_with_no_atom_moved_eV": 6.11, "element_as": "bcc Nb (space group Im-3m)", "change_of_net_moment_muB": 0.1}, "ground_state": {"method": "r²SCAN+rVV10", "program": "dft", "energy_above_hull_meV_per_atom": 0, "magnetic_order": "none"}, "notes_on_the_results": {"notes": ["Of the sites that DFT relaxed, the cheapest is Nb2.", "Relaxing moves the nearest atoms: 8 S by between 0.08 Å inwards and 0.45 Å outwards. The only distance that shortens by 0.4 Å or more, to under 3.6 Å, is S–S, from 2.82 to 2.05 Å.", "A learned potential (PET-OMat) gave DFT its first guesses, and found no other low minimum by pushing the atoms around this vacancy. From the undistorted crystal, DFT reached the same energy. Also relaxed: Nb1, 1.04 eV higher (its largest move is S's 0.15 Å); Nb3 from its first guess, 1.24 eV higher (its largest move is S's 0.72 Å and its shortest new contact is S–S at 2.04 Å); Nb3 from the undistorted crystal, 2.21 eV higher (its largest move is S's 0.56 Å and its shortest new contact is S–S at 2.12 Å)."]}, "run_times": {"this_property": ["The learned potential PET-OMat, relaxations of a supercell with a vacancy (71 atoms, 3 defect positions): 77 s on 16 vCPUs (AMD EPYC).", "r²SCAN+rVV10 relaxation in a fixed cell, 8 runs (12 k-points): from 4.2 min (71 atoms, spin-polarised, 3 steps) to 12 min (71 atoms, 15 steps) on 16 vCPUs, summing to 56 min.", "r²SCAN+rVV10 single point, 17 runs: from 8 s (24 atoms, 36 k-points) to 1.9 h (71 atoms, 96 k-points, spin-polarised) on 16 vCPUs, summing to 4.3 h.", "Together these used 85 vCPU-hours.", "Its runs, timed or not, include those on the perfect crystal, but not any shared ones behind its element's energy."]}}